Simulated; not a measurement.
{"formula": "Zn3SeS2", "space_group": "Cc", "property": "point defect", "of": {"defect": "interstitial Se"}, "method": {"name": "r²SCAN supercell at one k-point, searched from several starting structures in PBEsol, corrected for its size, and set against HSE06's band edges", "program": "VASP 6.6.1, with our DFT code for the band edges and the permittivity, and pydefect 0.10.1 for the correction", "known_error": "This sort of defect wasn't checked systematically, but donors' levels deeper than 0.1 eV were 0.4 eV from measured ones on average, and anion vacancies' 0.6 eV; formation energies were 0.5 eV off for Schottky and Frenkel pairs, nearly all in halides, and a like calculation of neutral oxygen vacancies was 0.8 eV off."}, "notes": ["The remaining notes are on the crystal's structure and ground state.", "The gap in r²SCAN is typically 20 to 30% too narrow, by our tests."], "caution": "Some of these results are doubtful; see the notes after them.", "values": {"host_band_gap_eV": 2.98, "stable_charges": [2, 1, 0, -2], "transition_levels": [{"charges": "+2/+1", "above_valence_band_eV": 0.27, "below_conduction_band_eV": 2.71}, {"charges": "+1/0", "above_valence_band_eV": 0.69, "below_conduction_band_eV": 2.29}, {"charges": "0/-2", "above_valence_band_eV": 2.97, "below_conduction_band_eV": 0.02}], "formation_energy_with_fermi_level_at_valence_band_top_eV": {"+2": 1.93, "+1": 2.21, "0": 2.9, "-1": 6.11, "-2": 8.83}, "formation_energy_with_fermi_level_in_mid_gap_eV": 2.9, "growth_for_these_energies": {"favours_the_defect": "most", "chemical_potentials_from_elements_at_0_K_eV": {"Se": 0.0}, "in_equilibrium_with": ["the phases into which the crystal would decompose, in its place", "elemental Se"]}, "opposite_growth": {"chemical_potentials_from_elements_at_0_K_eV": {"Se": -1.7}, "in_equilibrium_with": ["the phases into which the crystal would decompose, in its place", "elemental Zn", "solid ZnSe from the Materials Project"], "adds_to_formation_energy_eV": 1.7}, "unpaired_electrons": {"+2": 0, "+1": 1, "0": 0, "-2": 0}, "capture_of_a_carrier": {"charge_before": 1, "captures": "electron", "zero_phonon_line_eV": 2.29, "relaxation_energy_eV": 0.36, "mean_phonon_energy_meV": 31, "huang_rhys_factor": 11.8, "classical_barrier_to_nonradiative_capture_eV": 2.59, "emission_peak_if_radiative_eV": 1.93, "emission_width_at_300_K_eV": 0.34}}, "structure": {"cell": {"a": 6.712, "b": 11.63, "c": 6.71, "beta": 109.46}, "sites": [["Zn", "4a", 0, 0.0828, 0], ["Zn", "4a", 0.0152, 0.2437, 0.5009], ["Zn", "4a", 0.0183, 0.4102, 0.0132], ["Se", "4a", 0.386, 0.0848, 0.1288], ["S", "4a", 0.3857, 0.2524, 0.6301], ["S", "4a", 0.3865, 0.417, 0.1297]], "relaxed_in": "r²SCAN", "starting_structure": "a calculated one from the Alexandria database"}, "ground_state": {"method": "r²SCAN", "program": "our DFT code", "energy_above_hull_meV_per_atom": 6, "magnetic_order": "none"}, "notes_on_the_results": {"notes": ["Charges from +2 to −2 were calculated, in a supercell of 48 atoms whose images lie 10.3 Å apart. There, at one mean-value k-point, away from Γ, VASP relaxed 23 defect structures with PBEsol, and then, with r²SCAN, the best at each charge that the defect held. A relaxation stops, often at its first step in the second functional, once it is predicted to gain under 4 meV more in the first or 8 meV in the second, and that gain is counted. One that runs out of steps may have up to 50 meV left. The size correction (after Kumagai and Oba) uses a static permittivity of 8.9.", "Aligned by the mean electrostatic potential, HSE06's valence-band top lies 0.40 eV below r²SCAN's, and its conduction-band bottom 0.21 eV above r²SCAN's, whose gap is 2.37 eV with the supercell's settings. Unless it is said below, a deep level stays put while those edges move, so its depth changes by that edge's shift.", "The level (0/−2) takes more than one electron at once (negative U), and there the charge −1 lies 0.24 eV higher.", "At a charge of −2, it has 3 Zn at 2.33 Å, and 2 S atoms have moved 0.7 to 0.9 Å away from it. At a charge of 0, it has 1 S at 2.20 Å and 3 Zn at 2.40 to 2.50 Å, and one S atom has moved 1.4 Å away from it. At a charge of +1, with one unpaired electron and 61% of the atoms' spin on one S and one Se, it has 1 S at 2.14 Å and 2 Zn at 2.43 to 2.53 Å, and one S atom has moved 1.4 Å away from it. At a charge of +2, it has 1 S at 2.27 Å, 1 Zn at 2.39 Å and 1 Se at 2.41 Å, and one Zn atom has moved 1.4 Å away from it.", "These energies put the crystal 6 meV per atom above its competing phases of other formulas, which is within the functional's error, so it is taken as level with them, which narrows the chemical potentials' range or fixes them.", "At a charge of +1 the defect can capture an electron from the conduction-band bottom, which frees 2.29 eV. The atoms then move, by 3.6 amu^½ Å in mass-weighted distance, and give 0.36 eV to phonons, so the emission peaks at 1.93 eV. Of that relaxation, 0.11 eV is the correction for the cell's size, mostly for the ions' polarisation beyond it. The motion and its forces are only those within the cell. By the forces that set off that motion, the phonons' mean energy is 31 meV, and so the Huang–Rhys factor is 12. That makes the band 0.25 eV wide at half its height in the cold, and 0.34 eV at 300 K. The two states' parabolas cross 2.6 eV up, which is the classical barrier to capture without light. Any error in HSE06's gap passes into these energies. Stiff modes rule the phonons' mean energy, so the Huang–Rhys factor is a lower bound. In our tests in GaN, this method's emission peaks were 0.15 to 0.9 eV too low.", "That near the valence-band top, and at so high a charge, (+2/+1) may not lie in the gap at all, given the error of the correction for the cell's size. That near the conduction-band bottom, and at so high a charge, (0/−2) may not lie in the gap at all, given the error of the correction for the cell's size.", "The level (+2/+1) lies inside r²SCAN's own valence band, and would leave the gap if it moved with that edge to HSE06's. The level (0/−2) lies inside r²SCAN's own conduction band, and would leave the gap if it moved with that edge to HSE06's. Each charge's spin was chosen at a k-point that splits degenerate levels, and in PBEsol unless another came close there, so a higher one may be the true one. Only its likeliest places were calculated, so a lower one may have been missed. Only the nearest neighbours are listed, so longer bonds may be left out. HSE06 often makes so wide a gap too narrow, by a few tenths of an eV or, in the widest, by over 2 eV, so levels may lie further from one edge or both than is given, and one just inside the true gap may be missed. The edges' error also passes into the formation energies of charged states, and of those with a shallow or localised carrier."]}, "run_times": {"this_property": ["Our DFT code, r²SCAN single point (12 atoms, 36 k-points): 7 s on 4 vCPUs (Intel Xeon 6975P-C).", "Our DFT code, HSE06 single point with band energies (12 atoms, 36 k-points, bands at 1 k-point): 80 s on 16 vCPUs (AMD EPYC).", "Our DFT code, r²SCAN single point with band energies (12 atoms, 100 k-points, bands at 4 k-points): 27 s on 4 vCPUs (AMD EPYC).", "Our DFT code, r²SCAN DFPT Γ-point phonons, permittivity and Born charges with their ground state (12 atoms, 4×4×4 k-mesh, further k-points of its own for the field's response): 79 s on 16 vCPUs (AMD EPYC).", "pydefect, finite-size charge corrections, 26 runs: 1 to 3 s each on 4 vCPUs, summing to 54 s.", "Its runs, timed or not, include those on the perfect crystal, and any on an element, but not those behind its hull of competing phases."]}}